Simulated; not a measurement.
{"formula": "CsTaCl6", "space_group": "C2/c", "property": "electric field gradients and quadrupole couplings", "method": {"name": "r²SCAN+rVV10", "program": "dft", "known_error": "In our tests on 74 crystals, 83 quadrupole couplings of various elements lay typically 10% from the measured ones, and within 25% four times in five, though small ones can be far off."}, "notes": ["The gradients are for atoms at rest. Vzz is the tensor's principal value of largest size. A coupling is the size of eQVzz/h, for the isotope's tabulated quadrupole moment Q (Stone, IAEA, INDC(NDS)-0833, 2021). A site's number counts its element's sites in the structure's order.", "Spin–orbit coupling is left out, which can move the gradients at and beside Ta. In our tests it moved some heavy elements' by next to nothing, and Bi's in Bi₂Se₃ by over half.", "The remaining notes are on the crystal's structure and ground state.", "The gap of a halide in r²SCAN+rVV10 is typically 25 to 35% too narrow, by our tests."], "values": {"sites": {"Cs": {"Vzz_1e21_V_per_m2": -0.69, "asymmetry": 0.43, "isotope": "133Cs", "quadrupole_coupling_size_MHz": 0.057, "highest_NQR_line_MHz": 0.012}, "Ta": {"Vzz_1e21_V_per_m2": -1.18, "asymmetry": 0.43, "isotope": "181Ta", "quadrupole_coupling_size_MHz": 90.4, "highest_NQR_line_MHz": 19.0}, "Cl1": {"Vzz_1e21_V_per_m2": 8.57, "asymmetry": 0.12, "Vzz_axis": "towards a neighbouring Ta", "isotope": "35Cl", "quadrupole_coupling_size_MHz": 16.9, "highest_NQR_line_MHz": 8.48}, "Cl2": {"Vzz_1e21_V_per_m2": 7.86, "asymmetry": 0.15, "Vzz_axis": "towards a neighbouring Ta", "isotope": "35Cl", "quadrupole_coupling_size_MHz": 15.5, "highest_NQR_line_MHz": 7.79}, "Cl3": {"Vzz_1e21_V_per_m2": 8.14, "asymmetry": 0.24, "Vzz_axis": "towards a neighbouring Ta", "isotope": "35Cl", "quadrupole_coupling_size_MHz": 16.1, "highest_NQR_line_MHz": 8.12}}}, "structure": {"cell": {"a": 12.087, "b": 6.236, "c": 12.196, "beta": 101.45}, "sites": [["Cs", "4e", 0, 0.1069, 0.25], ["Ta", "4c", 0.25, 0.25, 0], ["Cl", "8f", 0.08, 0.3933, 0.897], ["Cl", "8f", 0.1513, 0.058, 0.538], ["Cl", "8f", 0.2148, 0.4156, 0.1636]], "relaxed_in": "r²SCAN+rVV10", "starting_structure": "a calculated one from the Materials Project"}, "ground_state": {"method": "r²SCAN+rVV10", "program": "dft", "energy_above_hull_meV_per_atom": 0, "magnetic_order": "none"}, "notes_on_the_results": {"notes": ["By Löwdin's projections, Cl1's p orbital along the axis of Vzz holds 1.69 electrons, and the two across it 1.83 each on average; Cl2's p orbital along the axis of Vzz holds 1.69 electrons, and the two across it 1.81 each on average; Cl3's p orbital along the axis of Vzz holds 1.69 electrons, and the two across it 1.82 each on average. These counts move charge from anions to cations, so they compare only between sites with like neighbours, and to about 0.03 electron. In our tests an imbalance of under 0.2 electron followed the gradient poorly."]}, "run_times": {"this_property": ["r²SCAN+rVV10 single point with electric field gradients (16 atoms, 100 k-points): 9 s on 16 vCPUs (Intel Xeon).", "r²SCAN+rVV10 single point (16 atoms, 100 k-points): 22 s on 16 vCPUs (Intel Xeon).", "Together these used 8.3 vCPU-minutes."]}}